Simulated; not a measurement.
{"step": "Co(CO)* → Co* + CO*", "face": "CoSi₂(110)", "about": "Part of a network of reactions for the thermal atomic layer deposition of CoSi2 on itself. The slab was cut from the crystal at rev-vdW-DF2's lattice (a = 5.349 Å), and is 7.6 Å thick, with its lowest 60% of atoms held and Co and Si outermost. In rev-vdW-DF2 its surface energy is 16% above that of the lowest face that was tried, (111), at chemical potentials midway between those of the film's equilibria with its two neighbouring solids. In rev-vdW-DF2's tests of this slab with Cl, CO and an adatom, a finer k-mesh than the energies' moved an energy of adsorption by up to 0.03 eV (1.8%), a wider cell (where the site was the same) by 0.02 eV (1.3%), and more held layers by 0.03 eV (1.8%), where the percentages are of those energies' mean size.", "method": "Plane-wave PAW DFT in our DFT code. rev-vdW-DF2 made the structures and vibrations, from starts that learned potentials proposed, and r²SCAN+rVV10, optB88-vdW and RPBE are single points on those structures. optB88-vdW is close kin to rev-vdW-DF2, so their agreement shows little, and RPBE has no dispersion, so it binds large fragments too weakly. A star marks what is adsorbed. Each fragment is alone in its cell on a clean face, where a film that grows is crowded and rough. Energies are electronic, with no zero-point energy unless they say so. The slab is Co30Si60, with its lowest 54 atoms held, in a cell of 1.21 nm² by 25 Å, with a dipole correction. Its k-mesh is 2×2 shifted for structures and 3×3 shifted for energies, which are extrapolated from a Gaussian smearing of 0.2 eV. Each energy had a search for lower electronic states. rev-vdW-DF2's also tested for a magnet, and the other methods have spin only where it found one. Wavenumbers are with the slab held still, so by the reduced mass the stretch of a bond to one of its atoms is too low, by up to about half where that atom is much the lighter. Reactants and products are each at their lowest found, and apart, from runs that aren't among those timed here. Atoms count as bonded within 1.22 times the sum of their covalent radii plus 0.1 Å, and hollows of different stacking aren't told apart.", "search": "The learned potential PET-MAD began 18 scans and 40 guesses with the bonds half made, and refined the lowest, which it also tried at 24 other places. Another learned potential climbed from 32 copies of the lowest tops. DFT tried 1 of the lowest paths, and a lower one may exist. Moves between sites and conformers are taken to be faster than the step. One calculator jumped between all these structures, which is the likely cause of any warning on its trajectory's energy.", "known_errors": ["Against 15 barriers of small molecules on Ru, Rh, Ir and NiAl, derived from measurements (three are those of functionals that match molecular beams, one of them RPBE), the mean absolute error was 0.41 eV (46% of the mean size) in rev-vdW-DF2, 0.50 (55%) in r²SCAN+rVV10, 0.35 (39%) in optB88-vdW and 0.16 (18%) in RPBE. On average rev-vdW-DF2 put the 7 from the gas 0.56 eV (77%) too low, the 5 splittings on the surface 0.29 eV (31%) too low and the 3 recombinations 0.28 eV (22%) too high. In rev-vdW-DF2, 29 differences between them of over 0.2 eV (0.87 on average) were 58% off, and 86% had the right sign. So rev-vdW-DF2 missed our pass mark (0.2 eV and 25%, with differences under 50% off and 85% right in sign). RPBE met it. Trends between faces are barely tested. No measured case had a halogen, a precursor or a large ligand, or was on Mo or a silicide.", "In all 26 whole reactions that were checked against tabulated enthalpies (of metal halides, carbonyls and RuO₄), all four methods put the way from the gaseous precursor to the film too far uphill, by a mean 1.6 to 1.9 eV a molecule (47% to 57% of the mean size). Their spread doesn't show this error, and how it's shared among the steps is unknown.", "A random 162 steps were searched again on PET-MAD alone, about three times as hard and from another seed. In rev-vdW-DF2 its top was over 0.1 eV lower (about 14% of a typical barrier) in 24, and that much higher in 11. Only 10 of the lower ones were converged saddles that lead to the products, and those were at most 0.5 eV lower.", "As a test of the program alone, VASP made r²SCAN+rVV10 single points on the same structures for 1099 steps of smaller fragments without spin. Its barriers differed from our DFT code's by a mean 0.004 eV (0.6% of their mean size), and by at most 0.03."], "outcome": "The top is a saddle that was converged on DFT's forces, with a negative curvature along its mode. DFT relaxations from its two sides gave the structures before and after it. Those could stop at 0.05 eV/Å, so either may be a shelf and no true minimum.", "top_above_the_reactants_eV": {"rev-vdW-DF2": 0.56, "r²SCAN+rVV10": 0.66, "optB88-vdW": 0.59, "RPBE": 0.62, "range": "0.10 eV, 16% of their mean size (0.10 eV without RPBE)"}, "reaction_energy_eV": {"rev-vdW-DF2": -0.18, "r²SCAN+rVV10": -0.1, "optB88-vdW": -0.23, "RPBE": -0.23, "range": "0.13 eV, 70% of their mean size (0.13 eV without RPBE)", "signs": "agree"}, "rates": {"about": "By transition-state theory, at kT/h over the highest in free energy of the top and the two sides, with no tunnelling, diffusion or count of equivalent paths. Where two fragments meet, a constant is per site, and is to be multiplied by both coverages. The adsorbate's atoms vibrate harmonically on a rigid slab, with imaginary modes and those under 50 cm⁻¹ raised to that, which understates the entropy of what is loosely bound.", "°C": [200, 300, 400], "forward": {"rev-vdW-DF2_zero_point_change_to_the_top_eV": -0.04, "rev-vdW-DF2_prefactor_over_the_top_at_300_°C_per_s": "2.6e+12", "log10_rate_constant_per_s": {"rev-vdW-DF2": [6.8, 7.8, 8.6], "r²SCAN+rVV10": [5.8, 7.0, 7.8], "optB88-vdW": [6.5, 7.6, 8.3], "RPBE": [6.2, 7.3, 8.1], "range": [1.0, 0.8, 0.8], "range_without_RPBE": [1.0, 0.8, 0.8]}}, "backward": {"rev-vdW-DF2_zero_point_change_to_the_top_eV": -0.04, "rev-vdW-DF2_prefactor_over_the_top_at_300_°C_per_s": "3.7e+12", "log10_rate_constant_per_s": {"rev-vdW-DF2": [5.1, 6.4, 7.4], "r²SCAN+rVV10": [4.8, 6.2, 7.2], "optB88-vdW": [4.2, 5.7, 6.7], "RPBE": [3.9, 5.5, 6.5], "range": [1.2, 0.9, 0.9], "range_without_RPBE": [0.9, 0.7, 0.7]}}}, "in_rev-vdW-DF2": {"apart": {"Co(CO)*": "Co to 4 Co and 6 Si", "Co*": "Co to 4 Co and 6 Si", "CO*": "C to 1 Co"}, "along_the_path": {"before": {"eV_against_the_top_on_the_structures_mesh": -0.57, "parting_Co1–C2_Å": 1.75, "bonded": "Co to 4 Co and 6 Si"}, "top": {"eV_against_the_top_on_the_structures_mesh": 0.0, "parting_Co1–C2_Å": 2.11, "bonded": "Co to 4 Co and 6 Si; C to 1 Co"}, "after": {"eV_against_the_top_on_the_structures_mesh": -0.61, "parting_Co1–C2_Å": 3.61, "bonded": "Co to 4 Co and 6 Si; C to 1 Co"}}, "at_the_top": {"bonds_to_the_slab_Å": {"Co1–Si(s)": [2.36, 2.4, 2.4, 2.41, 2.42, 2.44], "Co1–Co(s)": [2.5, 2.65, 2.66, 2.68], "C2–Co(s)": [1.85]}, "own_bonds_Å": {"Co1–C2": 2.11, "C2–O3": 1.17}, "bader_charge_e": -0.46, "bader_charges_e": {"Co1": -0.1, "C2": 0.7, "O3": -1.06}, "work_function_eV": {"clean": 5.09, "with_it": 5.32}, "d_band_centre_of_the_bonded_atoms_when_clean_eV": -1.32, "largest_move_of_a_slab_atom_Å": 0.15, "wavenumbers_cm-1": "212i 78 127 167 210 233 372 390 1847", "structure_Å": "Co1 0.00 0.00 0.03; C2 -1.32 -0.48 1.60; O3 -1.15 -0.42 2.76; Co(s) -0.55 1.77 -1.87; Co(s) 0.68 -1.74 -1.87; Si(s) 1.37 0.48 -1.94; Si(s) -1.24 -0.44 -1.94; Co(s) 2.53 0.88 0.00; Co(s) -2.35 -0.83 0.10; Si(s) -1.90 1.48 -0.04; Si(s) -0.55 -2.35 -0.05; Si(s) 0.71 2.29 0.07; Si(s) 1.98 -1.36 0.07"}}, "run_times": ["a search for a fragment's poses with the learned potential PET-MAD (93 atoms): 888 s on 16 vCPUs (Intel Xeon).", "a search for a step's saddles with the learned potential PET-MAD (93 atoms): 3,021 s on 16 vCPUs (AMD EPYC).", "rev-vdW-DF2 search for a saddle and its ends in our DFT code, with the learned potential PET-MAD choosing the steps (93 atoms): 778 s on 16 vCPUs (AMD EPYC).", "rev-vdW-DF2 relaxation of a slab in our DFT code (90 atoms): 25 s on 16 vCPUs (AMD EPYC).", "rev-vdW-DF2 single point on a slab in our DFT code, with a search for lower electronic states, 3 runs (90 to 93 atoms): 59 to 475 s each on 16 vCPUs (AMD EPYC, Intel Xeon).", "r²SCAN+rVV10 single point on a slab in our DFT code, with a search for lower electronic states, 2 runs (90 to 93 atoms): 132 to 147 s each on 16 vCPUs (AMD EPYC).", "optB88-vdW single point on a slab in our DFT code, with a search for lower electronic states, 2 runs (90 to 93 atoms): 124 to 154 s each on 16 vCPUs (Intel Xeon).", "RPBE single point on a slab in our DFT code, with a search for lower electronic states, 2 runs (90 to 93 atoms): 36 to 38 s each on 16 vCPUs (AMD EPYC).", "searches for saddles and their ends with a learned potential, and not DFT (93 atoms): 15 s on one shared H100.", "rev-vdW-DF2 force constants of an adsorbate by finite differences in our DFT code (93 atoms): 502 s on 16 vCPUs (Intel Xeon)."]}